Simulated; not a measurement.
{"formula": "KCl", "space_group": "Fm-3m", "property": "the electronic and static permittivities, Born charges and optical vibrations at Γ", "method": {"name": "the dielectric response, starting from the crystal as relaxed in r²SCAN+rVV10", "program": "our DFT code", "run_in": "r²SCAN+rVV10", "as_run": ["Our DFT code calculated the response to a field by perturbation theory in r²SCAN, and the vibrations at Γ from displacements in r²SCAN+rVV10, for the relaxed crystal."], "by_quantity": ["birefringence: r²SCAN, of the electrons alone, at long wavelengths; in size", "electronic permittivity: r²SCAN", "refractive index: r²SCAN, of the electrons alone, at long wavelengths"], "in_general": "Perturbation theory gives the electronic permittivity and, except in most magnets, the Born charges. Where it can't take the ground state's functional, another stands in. Harmonic vibrations give the ions' part. Against measurements, r²SCAN's electronic permittivity was typically 5% off (HSE06's 2%), at worst 31% high or 66% low, and the top frequency 3%. Across 120 crystals, r²SCAN's static permittivity was typically 4% off below 20, and 21% above. Our DFT code gives the electrons' response and force constants. A repeat uses VASP. Our own scripts take slopes where runs give only forces or Berry phases, impose symmetry and sum rules, find the modes, and apply Gonze and Lee's formulas."}, "notes": ["Our DFT code calculated the response to a field by perturbation theory in r²SCAN, and the vibrations at Γ from displacements in r²SCAN+rVV10, for the relaxed crystal."], "structure": {"cell": {"a": 6.234}, "sites": [["K", "4a", 0, 0, 0], ["Cl", "4b", 0.5, 0.5, 0.5]], "relaxed_in": "r²SCAN+rVV10", "starting_structure": "a measured one from the Crystallography Open Database"}, "values": {"electronic_permittivity": "2.28 (in r²SCAN)", "static_permittivity": 4.5, "refractive_index": "1.508 (in r²SCAN)", "birefringence": "0 (in r²SCAN)", "lowest_optical_vibration_at_Γ_in_cm⁻¹": 155, "highest_vibration_at_Γ_without_the_longitudinal_shift_in_cm⁻¹": 155, "highest_vibration_at_Γ_with_the_longitudinal_shift_in_cm⁻¹": 218}, "notes_on_the_results": {"notes": ["Electronic permittivity ε∞, with the ions held: 2.28. Well below the gap and above the vibrations, the mean gives a refractive index of 1.508.", "Born charges in e, as means over directions: K +1.11, Cl −1.11.", "Static permittivity, with the ions free and the cell held: 4.49. The ions' part comes from the vibration at 155 cm⁻¹, whose kinetic energy is 52% Cl and 48% K.", "Optical vibrations at Γ, without the longitudinal shift, in cm⁻¹: 155* (×3). Those marked * are infrared-active. With the field that a long polar wave brings, the highest frequency in any direction is 218 cm⁻¹."]}, "run_times": {"this_calculation": ["Our DFT code, r²SCAN+rVV10 finite-difference Γ-point phonons with their ground state (2 atoms, 5×5×5 k-mesh): 29 s on 4 vCPUs (Intel Xeon).", "Our DFT code, r²SCAN DFPT permittivity and Born charges with their ground state (2 atoms, 5×5×5 k-mesh): 7 s on 4 vCPUs (Intel Xeon).", "Together these used 2.4 vCPU-minutes."]}}